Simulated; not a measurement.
{"formula": "TaRu5", "space_group": "P-62m", "property": "plasma frequency and Fermi velocity", "method": {"name": "r²SCAN", "program": "The DFT code and BoltzTraP2 26.3.1", "known_error": "In our tests on 28 metals, its plasma frequencies missed the measured ones by 13% in the median and were mostly too high, most of all in the magnets Fe and FeSn, at 1.7 and 2.6 times the measured."}, "notes": ["BoltzTraP2 interpolated the bands from 440 irreducible k-points. The sums over the Fermi surface are at 300 K, without spin–orbit coupling. The plasma frequency is Drude's, unscreened. All electrons are taken to have one mean free path λ, which isn't calculated. Correlations that make electrons heavier are left out."], "structure": {"cell": {"a": 4.756, "c": 4.347}, "sites": [["Ta", "1a", 0, 0, 0], ["Ru", "2c", "1/3", "2/3", 0], ["Ru", "3g", 0.3466, 0, 0.5]], "relaxed_in": "r²SCAN", "starting_structure": "a calculated one from the Alexandria database"}, "values": {"plasma_frequency_eV": 4.93, "rms_fermi_velocity_1e5_m_per_s": 3.52, "resistivity_times_mean_free_path_1e-16_ohm_m2": 7.66, "lowest_plasma_frequency_eV": 4.81, "highest_plasma_frequency_eV": 5.16, "resistivity_times_mean_free_path_along_best_axis_1e-16_ohm_m2": 7.06, "resistivity_times_mean_free_path_along_worst_axis_1e-16_ohm_m2": 8.0}, "ground_state": {"method": "r²SCAN", "program": "dft", "energy_above_hull_meV_per_atom": 75, "magnetic_order": "none"}, "notes_on_the_results": {"notes": ["The plasma frequency is 4.81 eV in the ab plane and 5.16 along c, with a root mean square of 4.93. On their own k-mesh, these sums have 1.06 states per eV and atom at the Fermi level.", "The resistivity times λ is 8.00 × 10⁻¹⁶ Ω m² in the ab plane and 7.06 along c, with a harmonic mean of 7.66."]}, "run_times": {"this_property": ["r²SCAN single point with band energies, 4 runs (6 atoms, 576 k-points): from 11 s (bands at 84 k-points) to 24 s (bands at 320 k-points) on 4 vCPUs, summing to 65 s.", "r²SCAN single point with band energies (6 atoms, 576 k-points, bands at 192 k-points): 5 s on 16 vCPUs (AMD EPYC).", "BoltzTraP2, band interpolation and Boltzmann transport, 3 runs (6 atoms, 5 bands): from 3 s (84 irreducible k-points) to 5 s (440 irreducible k-points) on 4 vCPUs (AMD EPYC), summing to 12 s.", "Together these used 6.5 vCPU-minutes."]}}